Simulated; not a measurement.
{"formula": "Fe9ZnGe2", "space_group": "I4/mmm", "property": "orbital make-up of the electronic states", "method": {"name": "r²SCAN, with Löwdin's projections of the states", "program": "our DFT code", "known_error": "In our tests on 61 crystals, our DFT code and VASP agreed within 0.05 eV on a centre and 1 point on a share nine times in ten, but another choice of orbitals often changes a share by 10 to 60% of itself, and typically moves a centre by 0.1 eV, or by 0.3 for an early metal's d and 0.7 for a metal's p."}, "notes": ["Our DFT code projects the states on free atoms' orbitals, made orthogonal by Löwdin's method, and our own script averages over energy, so counts and shares are approximate.", "A shell's centre is the mean energy of the middle 80% of its filled states, over all its element's atoms, and its marks are the means around their 10% and 90% points. Its count includes its share of the bonds, so a formally empty shell has one too.", "In our tests against measurement (in arXiv:1505.05245 and arXiv:2007.11150), r²SCAN put the d states of Zn and Cd 1.6 to 3.2 eV too high.", "Energies are from the Fermi level, and states are counted down to −12 eV, or −17 for Zn 3d, Ge 4s and Ge 4p. A shell may have gaps between its marks, so its centre is a mean and needn't be a level. Weight in a distant band can pull a mark far out, and the centre too.", "Densities of states are of both spins, and are converged to about 5%, except beside narrow peaks and in dips. Those at the Fermi level are averaged over about 0.1 eV, so beside a steep edge they take in its tail.", "The rest of the states lies in shells that aren't named, such as most elements' outer s, or in no orbital, as between the atoms. Most metals' empty p shells aren't projected on, so their neighbours' counts and shares take in part of that weight.", "The remaining notes are on the crystal's structure and ground state.", "r²SCAN puts the magnetic metals Cr, Fe and Co too low in energy beside many of their compounds, so one that has been made can seem unstable, most of all where that element is among its competing phases.", "r²SCAN can give a metal moments that are too large, or that the real one lacks, and can choose the wrong order."], "structure": {"cell": {"a": 3.796, "c": 20.159}, "sites": [["Fe", "2a", 0, 0, 0], ["Fe", "4d", 0, 0.5, 0.25], ["Fe", "4e", 0, 0, 0.3326], ["Fe", "8g", 0, 0.5, 0.0832], ["Zn", "2b", 0, 0, 0.5], ["Ge", "4e", 0, 0, 0.1667]], "relaxed_in": "r²SCAN", "starting_structure": "a calculated one, made by putting other elements into a structure from the Materials Project or the Crystallography Open Database and relaxing it with the learned potential PET-OMat"}, "values": {"filled_shells": {"Fe 3d": {"electrons_per_atom": 6.8, "centre_eV": -2.68, "lower_mark_eV": -4.8, "upper_mark_eV": -0.9}, "Zn 3d": {"electrons_per_atom": 9.9, "centre_eV": -7.51, "lower_mark_eV": -7.6, "upper_mark_eV": -7.0}, "Ge 4s": {"electrons_per_atom": 1.5, "centre_eV": -10.09, "lower_mark_eV": -11.5, "upper_mark_eV": -4.5}, "Ge 4p": {"electrons_per_atom": 3.4, "centre_eV": -4.62, "lower_mark_eV": -6.8, "upper_mark_eV": -1.4}}, "states_at_the_fermi_level_per_eV_per_atom": 0.5, "mean_states_per_eV_per_atom_in_ranges_from_the_fermi_level": {"−1.5 to 0 eV": 0.9, "−0.3 to 0 eV": 0.57, "0 to 0.3 eV": 0.55, "0 to 1.5 eV": 0.63}, "shares_at_the_fermi_level_percent": {"Fe 3d": 75, "Ge 4p": 8, "Ge 4s": 2, "the rest": 15}, "states_at_the_fermi_level_per_eV_per_atom_of_its_element": {"Fe 3d": 0.5, "Zn 3d": 0.014, "Ge 4s": 0.051, "Ge 4p": 0.25}}, "ground_state": {"method": "r²SCAN", "program": "our DFT code", "energy_above_hull_meV_per_atom": 51, "magnetic_order": "ferromagnetic"}, "notes_on_the_results": {"notes": ["Within 1.5 eV of the Fermi level the density of states, per eV and atom and averaged over about 0.1 eV, is highest (1.68) at −1.45 eV. Within 1.5 eV of the Fermi level it is lowest (0.50) at +0.05 eV."]}, "run_times": {"this_property": ["Our DFT code, r²SCAN single point with density of states (12 atoms, 10×10×10 k-mesh, 18×18×18 k-mesh for the density of states, spin-polarised): 2.0 min on 16 vCPUs (AMD EPYC)."]}}